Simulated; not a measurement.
{"series": "desorption of a radical, as the crystal changes (reaction: C₂H₅* → C₂H₅(g); face: (111)A-2×2; cover of the other sites: none; other atom's group: nothing)", "what_changes": "the crystal", "about": "These values are gathered from the members' own records, and the series may have further members that aren't given here. A pair of members is compared in the methods that have both. The methods disagree on it if two put it in opposite orders, each by more than any stated margin, and it's otherwise too close to tell if one is within that margin. Signs are counted likewise. A percentage is null where the mean size is within the margin. Agreement between methods doesn't show that they're right.", "quantities": [{"quantity": "the desorption energy, in eV", "methods_and_checks": ["Plane-wave PAW DFT on slabs in the DFT code, with no zero-point terms. A learned potential proposed the structures, r²SCAN+rVV10 converged them, and any other method is a single point on those. Too few measurements were found to check this sort of step. Against the measured barrier to methyl's desorption from GaAs(001), whose face and coverage needn't be ours, r²SCAN+rVV10 was 0.37 eV too low (19% of its size). On the same structures the error was 0.26 eV (13%) in HSE06-D3(BJ), 0.36 eV (18%) in rev-vdW-DF2, 0.74 eV (38%) in RPBE. RPBE has no dispersion term, so can put a state that dispersion binds, as it does a large adsorbed molecule, far too high. The methods' agreement is therefore also counted without it."], "members": [{"member": "GaAs, at a surface Ga atom", "r²SCAN+rVV10": 1.35, "HSE06-D3(BJ)": 1.26, "rev-vdW-DF2": 1.51, "RPBE": 1.06}, {"member": "InP, at a surface In atom", "note": "The program warned of one of its states in rev-vdW-DF2.", "r²SCAN+rVV10": 0.84, "HSE06-D3(BJ)": 0.79, "rev-vdW-DF2": 0.99, "RPBE": 0.6}], "agreement": {"margin": 0.03, "all methods but RPBE": {"on_each_member's_sign": {"agree": 2, "disagree": 0}, "on_each_pair's_order": {"agree": 1, "disagree": 0}}, "all methods": {"on_each_member's_sign": {"agree": 2, "disagree": 0}, "on_each_pair's_order": {"agree": 1, "disagree": 0}}, "HSE06-D3(BJ) against r²SCAN+rVV10": {"on_each_member's_sign": {"agree": 2, "disagree": 0}, "on_each_pair's_order": {"agree": 1, "disagree": 0}, "mean_difference": -0.07, "mean_absolute_difference_as_percent_of_the_mean_size": 6.4, "mean_absolute_difference_in_changes_between_members_as_percent_of_their_mean_size": 7.8}, "rev-vdW-DF2 against r²SCAN+rVV10": {"on_each_member's_sign": {"agree": 2, "disagree": 0}, "on_each_pair's_order": {"agree": 1, "disagree": 0}, "mean_difference": 0.155, "mean_absolute_difference_as_percent_of_the_mean_size": 14.2, "mean_absolute_difference_in_changes_between_members_as_percent_of_their_mean_size": 2.0}, "RPBE against r²SCAN+rVV10": {"on_each_member's_sign": {"agree": 2, "disagree": 0}, "on_each_pair's_order": {"agree": 1, "disagree": 0}, "mean_difference": -0.265, "mean_absolute_difference_as_percent_of_the_mean_size": 24.2, "mean_absolute_difference_in_changes_between_members_as_percent_of_their_mean_size": 9.8}}}]}